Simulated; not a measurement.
{"formula": "Sc2CuZn16", "space_group": "R3m", "property": "Bader charges", "method": {"name": "r²SCAN, with Bader's analysis of the density", "program": "our DFT code", "known_error": "In our tests on over 100 crystals, our DFT code's and VASP's mean charges of an element differed by 0.01 e in the median, and by about 0.3 e at most, in perchlorates, where our DFT code's match a calculation with all the electrons."}, "notes": ["Sites are numbered by element in the order of the structure's list, and are given only where an element's atoms differ by 0.05 e or more.", "A Bader charge is not an oxidation state: in a salt it's usually smaller, and in an alloy it also counts how the atoms share the space.", "Our own script averages the atoms' charges, and gives any maximum of the density on a bond between two like atoms of a non-metal or metalloid to those atoms.", "Electrons between the atoms, as in an electride, count as an atom's unless the density has a maximum there."], "structure": {"cell": {"a": 8.694, "c": 12.841}, "sites": [["Sc", "3a", 0, 0, 0], ["Sc", "3a", 0, 0, 0.3355], ["Cu", "3a", 0, 0, 0.5672], ["Zn", "3a", 0, 0, 0.7665], ["Zn", "9b", 0.1635, 0.8365, 0.1514], ["Zn", "9b", 0.1642, 0.8358, 0.4998], ["Zn", "9b", 0.1723, 0.8277, 0.8485], ["Zn", "18c", 0.0349, 0.3682, 0.3328]], "relaxed_in": "r²SCAN", "starting_structure": "a calculated one from the Alexandria database"}, "values": {"mean_charges_e": {"Sc": 1.53, "Cu": -0.28, "Zn": -0.17}, "charges_of_unlike_sites_e": {"Zn1": -0.1, "Zn2": -0.19, "Zn3": -0.14, "Zn4": -0.21, "Zn5": -0.18}, "mean_basin_volumes_Å3": {"Sc": 12.8, "Cu": 14.7, "Zn": 15.0}}, "ground_state": {"method": "r²SCAN", "program": "our DFT code", "energy_above_hull_meV_per_atom": 9, "magnetic_order": "none"}, "run_times": {"this_property": ["Our DFT code, r²SCAN single point with Bader charges (19 atoms, 400 k-points): 40 s on 16 vCPUs (AMD EPYC)."]}}